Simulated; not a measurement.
{"formula": "Tl2MgO4", "space_group": "Imma", "property": "relaxed structure and formation energy", "method": {"name": "r²SCAN", "program": "our DFT code", "known_error": "On oxides and halides in our tests, it missed measured formation enthalpies by 0.07 eV per atom and volumes by 1% on average. Its competing phases and elements may have used any of our builds. Put on one zero, their energies agreed within 0.13 meV per atom in nine of ten, but about one magnetic run in fifty ended in another state."}, "notes": ["A learned potential took the relaxation's first steps, and DFT finished it. No distortion of lower symmetry was looked for, except any that an order of spins or orbitals brings, so the crystal may be unstable against one.", "The values with spin–orbit coupling rest on a further run, with no atom moved. All the others leave it out. In our tests on six compounds, our DFT code and VASP differed by 0.01 eV per atom on average in the coupling's effect on the formation energy.", "The hull is built from a list of measured and predicted phases of these elements, in the same method. Most of those were relaxed by a learned potential and then loosely by DFT, which in a few left the potential's cell as it was.", "Without spin–orbit coupling, which lowers free atoms of Tl, Pb, Bi and Po, the cohesive energy is too high.", "A label such as Tl1 counts that element's sites, in the structure's order.", "The formation energy is relative to hcp Tl, hcp Mg and O₂ molecules."], "caution": "Some of these results are doubtful; see the notes after them.", "values": {"formation_energy_eV_per_atom": -1.376, "energy_above_hull_meV_per_atom": 33, "cohesive_energy_eV_per_atom": 3.84, "band_gap_eV": 0.16, "gap_is_direct": false, "least_direct_gap_eV": 0.2, "density_g_per_cm3": 8.6, "volume_Å3_per_atom": 13.72, "magnetic_order": "none", "formation_energy_with_spin_orbit_eV_per_atom": -1.353, "band_gap_with_spin_orbit_eV": 0.16, "least_direct_gap_with_spin_orbit_eV": 0.18, "dimensions_of_bonding": 3, "is_polar": false, "nearest_neighbours_Å": {"Mg–O": 2.1, "Tl–O": 2.16}, "neighbours": {"Tl1": "6 O at 2.25 Å [TlO₆ octahedron, angles 81 to 99°]", "Tl2": "4 O (2 at 2.16 and 2 at 2.18 Å) [TlO₄ tetrahedron, angles 100 to 118°]", "Mg": "6 O (2 at 2.10 and 4 at 2.14 Å) [MgO₆ octahedron, angles 83 to 97°]", "O1": "2 Mg at 2.14 Å and 2 Tl at 2.16 and 2.25 Å", "O2": "1 Mg at 2.10 Å and 3 Tl (1 at 2.18 and 2 at 2.25 Å)"}, "shortest_distances_of_other_pairs_Å": {"Mg–Mg": 3.21, "Tl–Mg": 3.24, "Tl–Tl": 3.28}, "lowest_mixture_of_other_formulas": [{"formula": "Tl2O3", "space_group": "Ia-3", "share_of_atoms": 0.714, "formation_energy_eV_per_atom": -0.783, "structure_is_from": "the Materials Project"}, {"formula": "MgO", "space_group": "Fm-3m", "share_of_atoms": 0.286, "formation_energy_eV_per_atom": -2.973, "structure_is_from": "the Materials Project"}], "energy_above_that_mixture_meV_per_atom": 33}, "structure": {"cell": {"a": 6.416, "b": 6.56, "c": 9.126}, "sites": [["Tl", "4a", 0, 0, 0], ["Tl", "4e", 0, 0.25, 0.6328], ["Mg", "4c", 0.25, 0.25, 0.25], ["O", "8h", 0, 0.033, 0.2454], ["O", "8i", 0.2396, 0.25, 0.0199]], "relaxed_in": "r²SCAN", "before_relaxation": {"source": "a calculated one from the Alexandria database", "space_group": "Imma", "cell": {"a": 6.516, "b": 6.644, "c": 9.248}, "sites": [["Tl", "4a", 0, 0, 0], ["Tl", "4e", 0, 0.25, 0.6324], ["Mg", "4c", 0.25, 0.25, 0.25], ["O", "8h", 0, 0.0337, 0.2454], ["O", "8i", 0.2395, 0.25, 0.0203]]}}, "notes_on_the_results": {"notes": ["With a gap as narrow as this crystal's, r²SCAN can put the wrong valley lowest, as it does in Ge.", "Through its 6 O, Tl1 shares edges with 2 Tl and 4 Mg, and corners with 6 Tl (Tl–O–Tl 115 to 118°). Through its 4 O, Tl2 shares corners with 6 Tl (Tl–O–Tl 115 to 118°) and 6 Mg. Through its 6 O, Mg shares edges with 4 Tl and 2 Mg, and corners with 6 Tl.", "Learned potentials relaxed some other structures of this formula and put them higher, and DFT didn't calculate them, so one may still be lower. The nearest are in space groups Fd-3m and Cmcm, and are estimated to lie about 55 and 135 meV per atom higher.", "The relaxed crystal is itself among the listed phases, one built by analogy with a form of MgGa₂O₄.", "No moments survive from a start with parallel spins.", "The band gap is indirect, from a point near k = (0.11, 0, 0) to Γ. At their nearest, the two edges' k-points lie 0.11 Å⁻¹ apart. The least direct gap lies at Γ. Here k is in the reciprocal axes of the conventional cell.", "Spin–orbit coupling changes the gap by at most a third, and on average narrows the direct gaps by under a third of the least one, so the bands are taken not to be inverted by it.", "In r²SCAN, a gap as narrow as this crystal's is often half the real one, or less."]}, "run_times": {"relaxation_and_ground_state": ["The learned potential PET-MAD, first guess at the structure, which DFT may not use (14 atoms): 18 s on 4 vCPUs (Intel Xeon).", "Our DFT code, r²SCAN single point, 5 runs (14 atoms): from 11 s (48 k-points, spin-polarised) to 13 s (4×4×4 k-mesh, spin-polarised, light settings) on 4 vCPUs (Intel Xeon), summing to 57 s.", "Our DFT code, r²SCAN relaxation (14 atoms, 5×5×5 k-mesh, 4 steps): 8 s on 16 vCPUs (Intel Xeon).", "Our DFT code, r²SCAN single point with band energies (14 atoms, 5×5×5 k-mesh, bands at 102 k-points): 8 s on 16 vCPUs (Intel Xeon).", "Our DFT code, r²SCAN single point with band energies, 2 runs (14 atoms, 5×5×5 k-mesh): 13 s (bands at 18 k-points) and 13 s (bands at 22 k-points) on 4 vCPUs (Intel Xeon).", "Our DFT code, r²SCAN+SOC single point with band energies, 2 runs (14 atoms, 4×4×4 k-mesh): 7 s (with a search for the band edges over many further k-points) and 8 s (bands at 11 k-points) on 16 vCPUs.", "Together these used 15 vCPU-minutes."]}}